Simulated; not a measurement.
{"formula": "CaNi2RuO6", "space_group": "R3", "property": "band gap and magnetic moments under pressure", "method": {"name": "r²SCAN+U (U = 2.4 eV on Ni), from cells of slightly less and more volume with the shape and atoms relaxed, at 0 K", "program": "dft", "known_error": "In our tests of r²SCAN on nine mostly stiff crystals without moments, the gap's dE/d ln V was on average 1.0 eV from the measured one and its dE/dP 7 meV per GPa, though a soft crystal's error per GPa can be many times that, and those tests say nothing of a magnet's slopes."}, "notes": ["The remaining notes are on the crystal's structure and ground state.", "r²SCAN+U can choose the wrong magnetic order, or give one to a crystal that really has none."], "caution": "Some of these results are doubtful; see the notes after them.", "structure": {"cell": {"a": 5.164, "c": 14.145}, "sites": [["Ca", "3a", 0, 0, 0], ["Ni", "3a", 0, 0, 0.2073], ["Ni", "3a", 0, 0, 0.7217], ["Ru", "3a", 0, 0, 0.5218], ["O", "9b", 0.0046, 0.3258, 0.124], ["O", "9b", 0.0808, 0.7261, 0.2784]], "relaxed_in": "r²SCAN+U (U = 2.4 eV on Ni)", "starting_structure": "a calculated one from the Alexandria database"}, "values": {"gap_slope_with_pressure_meV_per_GPa": 6.3, "gap_slope_with_log_volume_eV": -0.95, "least_direct_gap_slope_with_log_volume_eV": -1.44, "log_moment_slope_with_log_volume": 0.45, "hydrostatic_bulk_modulus_GPa": 150}, "ground_state": {"method": "r²SCAN+U", "program": "dft", "energy_above_hull_meV_per_atom": 77, "band_gap_eV": 0.53, "magnetic_order": "antiferromagnetic", "kind_of_order_is_decided_in_this_method": false}, "notes_on_the_results": {"notes": ["With 2% less and more volume (steps of 0.02 in ln V), and the shape and atoms relaxed, in the same magnetic order, the pressure changes by +3.14 and −2.88 GPa, which is a bulk modulus of 150 GPa. Each 1% of volume changes a by 0.27% and c by 0.47%.", "The r²SCAN+U gap changes by +20 meV when squeezed and by −19 meV when stretched, so dE/d ln V is −0.95 eV and dE/dP is 6.3 meV per GPa.", "The least direct gap changes by +29 meV when squeezed and by −29 meV when stretched, so its dE/d ln V is −1.44 eV and its dE/dP is 9.6 meV per GPa.", "The integral of the spin density's size, which is 0.59 μB per atom, changes by −0.92% when squeezed and by +0.89% when stretched, so d ln m/d ln V is 0.45.", "A slope of under 1 eV in the volume is within the method's error, so even its sign is unsure.", "The remaining notes are on the crystal's structure and ground state.", "The magnetic order is in doubt, since the runs that ranked the orders may have filled the orbitals differently.", "In its magnetic order, a distortion strains the crystal by up to 1.7% and shifts atoms by up to 0.08 Å, which is averaged out in the structure that is given.", "The crystal has moments on Ru, which has no U, and in our tests on such compounds the gap in r²SCAN+U was typically a third of HSE06's.", "The ground state leaves out spin–orbit coupling, which is strong on Ru, and can change or remove the moments, and with them the order and any gap."]}, "run_times": {"this_property": ["r²SCAN+U relaxation in a fixed cell, 9 runs (20 atoms, 196 k-points, spin-polarised): from 2.1 min (2 steps) to 4.7 min (6 steps) on 16 vCPUs (Intel Xeon), summing to 30 min.", "r²SCAN+U single point with band energies, 3 runs (20 atoms, 196 k-points, spin-polarised): from 60 s (bands at 98 k-points) to 97 s (bands at 92 k-points) on 16 vCPUs (Intel Xeon), summing to 3.9 min.", "Together these used 9.0 vCPU-hours."]}}